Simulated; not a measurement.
{"what": "The passage of one S atom through monolayer h-BN with a six-atom hole (one ring) whose 6 rim atoms each carry one H.", "series": ["Non-metal atoms through monolayer h-BN with a six-atom hole (one ring) whose 6 rim atoms each carry one H (the atom changes)", "S atoms through openings in monolayer h-BN (the opening changes)", "S atoms through sheets with a six-atom hole (one ring) whose 6 rim atoms each carry one H (the sheet changes)"], "method": "Plane-wave PAW DFT in VASP 6.6.1, with Gaussian smearing of 0.01 eV, and a correction of the energy for the cell's dipole. Structures, and every value that names no other method, are from r²SCAN+rVV10 on Γ alone, at its own lattice constant. Structures, paths and vibrations are on quicker settings (450 eV, coarser grids and softer datasets), and the values under energies are single points at 500 eV. At each minimum and top the next lower total moment was tried too. So was the next higher, if the free guest and the empty sheet have that much, if moments were opposed, or if the gap for turning a spin was under 1.2 eV. Where a low-lying state had two or more unpaired electrons on separate atoms, one start with those opposed was tried as well. The values of HSE06+D3(BJ), rev-vdW-DF2, RPBE+D3(0) are single points at those structures, from r²SCAN+rVV10's lowest spin state and any of another total within 0.4 eV, and not their own minima or saddles. D3 is added by the library dftd3, with no three-body term. The periodic cell is neutral, with one guest, and the sheet free-standing, with no substrate or field. Spin is collinear, with no spin–orbit coupling. Energies are static, with no zero-point or thermal terms, except where they say so.", "search": "The learned potential PET-MAD-S 1.6 proposed the structures: it dropped the atom on up to ten spots of each face (or of one, where they're alike) and put it at 16 random places in the sheet, all within 3.5 Å of the defect's middle, and relaxed 1 way through, of which 1 had its minima relaxed in DFT. The minima and tops given here were then relaxed in r²SCAN+rVV10, with every atom free and the cell fixed, by our own optimiser. A hop's images were roughly relaxed across it, each with a spring to its proposed place, and its saddle was then converged with no spring. A saddle's order was tested only in the guest's own vibrations. The atom was also dropped into the widest channel in r²SCAN+rVV10 itself, and straight over the potential's best landing if that lay within the sheet and no other drop had reached it. The potential disfavours an unbonded atom, so DFT also tried it in the widest straight channel, which promised no lower way. The path is the lowest over all those hops, which may be joined through copies by symmetry. Hops that looked far lower than the highest weren't climbed. No path was tried on which the atom stays behind in place of one of the sheet's, or carries one away, so a lower route may exist.", "lab_check": "This kind missed its only measured barrier: r²SCAN+rVV10 gives 4.2 eV for H through flat graphene, four times the 1.0 eV that one lab infers for it (Sun et al., arXiv:1912.09220), perhaps of another process. H's binding to graphene is within 3% of a value inferred from its lifetime on graphite, and Si's bond in graphene's vacancy within 4% of its imaged length. Six of seven observed sites or moments are right. The exception is H on h-BN, which is seen on B in a thin film, and here rests unbonded. Nothing is checked for the chalcogenides, or for a barrier at a defect.", "known_errors": "The search can miss a lower path or minimum. Two random cases that were searched again, harder and from another seed, gave the same within 1 meV, which is too few to say how often. The cell's size is still untested for atoms. The other functionals are at the main one's lattice constant, so part of their spread is strain. In graphene and h-BN, RPBE gains about 0.8 eV for each Å by which the sheet's bonds lengthen in all, which can be most of a low barrier, and rev-vdW-DF2 a third of that. ", "definitions": "A minimum counts if the guest has pulled none of the sheet's atoms from its place and lies within 4.3 Å of the defect's axis, or else only where no other was found. A landing is the lowest such one that an atom dropped from that side relaxed into, which can lie within the sheet, or any lower one on the paths at over 0.5 Å from the middle on that side, if the way from there has the same top. A barrier is the path's top over that landing, so it leaves out the energy to get away again afterwards. The binding energy is the free atom's and the empty sheet's, less that of the deepest minimum that counts, which needn't lie on the path. A height is over the sheet's middle plane, as that lies about the atom. ", "empty_sheet": {"cell": "B33N33H6", "lattice_constant_A": 2.498, "faces_are_alike": true, "widest_straight_channel_radius_to_the_nuclei_A": 1.72, "buckling_A": 0.01, "cell_moment_muB": 0, "gap_between_the_cells_levels_at_Γ_eV": {"r²SCAN+rVV10": 4.93, "HSE06+D3(BJ)": 5.62}, "about": "It was relaxed from the lowest form that an earlier search, in our DFT code, had found from starts near the plain cut. One whose atoms have hopped to other sites could be lower.", "largest_move_as_the_opening_relaxed_A": 0.17}, "free_atom_moment_muB": {"r²SCAN+rVV10": 2.0, "HSE06+D3(BJ)": 2.0, "rev-vdW-DF2": 2.0, "RPBE+D3(0)": 2.0}, "outcome": "In r²SCAN+rVV10 the top lies 1.0 eV over the free atom, so a landed atom leaves the sheet more easily than it passes, unless leaving has as high a barrier, which wasn't calculated.", "energies": {"barrier_from_above_eV": {"r²SCAN+rVV10": 2.06, "HSE06+D3(BJ)": 2.19, "rev-vdW-DF2": 1.92, "RPBE+D3(0)": 1.78}, "binding_energy_eV": {"r²SCAN+rVV10": 1.09, "HSE06+D3(BJ)": 1.12, "rev-vdW-DF2": 1.33, "RPBE+D3(0)": 1.16}, "top_over_the_free_atom_eV": {"r²SCAN+rVV10": 0.98, "HSE06+D3(BJ)": 1.07, "rev-vdW-DF2": 0.59, "RPBE+D3(0)": 0.62}, "deepest_minimum_over_an_adatom_on_the_perfect_sheet_eV": {"r²SCAN+rVV10": -0.34, "HSE06+D3(BJ)": -0.34, "rev-vdW-DF2": -0.36, "RPBE+D3(0)": -0.44}, "top_over_an_adatom_on_the_perfect_sheet_eV": {"r²SCAN+rVV10": 1.72, "HSE06+D3(BJ)": 1.84, "rev-vdW-DF2": 1.57, "RPBE+D3(0)": 1.34}}, "agreement": {"barrier_from_above": "The 4 functionals span 0.41 eV (20% of r²SCAN+rVV10's value), and agree on the sign.", "binding_energy": "The 4 functionals span 0.24 eV (22% of r²SCAN+rVV10's value), and agree on the sign.", "top_over_the_free_atom": "The 4 functionals span 0.48 eV (49% of r²SCAN+rVV10's value), and agree on the sign."}, "the_guest's_vibrations_per_cm": {"about": "Harmonic, and negative where imaginary. The sheet is held still, so the top's lowest, which is taken as the one along the path, can be real. Those under about 100, or 200 for H, are within the noise.", "at_the_landing_from_above": [170, 202, 389], "at_the_top": [125, 400, 474]}, "what_zero_point_energy_would_add_to_the_barrier_eV": 0.01, "rates": {"about": "Passages a second of an atom at the upper landing, by harmonic transition-state theory with no tunnelling: the prefactor times exp(−barrier/kT). The prefactor has only the guest's own vibrations and zero-point energy, with the sheet held still and soft or imaginary modes taken as at least 50 cm⁻¹, so it's rough, by a factor of ten or more. It leaves out getting away on the far side, and the atom's leaving, pairing or etching the sheet by easier ways.", "at_25_C": {"log10_of_the_prefactor_per_s": 12.3, "log10_of_the_rate_per_s": {"r²SCAN+rVV10": -22.6, "HSE06+D3(BJ)": -24.8, "rev-vdW-DF2": -20.2, "RPBE+D3(0)": -17.8}, "spread_in_decades": 6.9}, "at_400_C": {"log10_of_the_prefactor_per_s": 12.3, "log10_of_the_rate_per_s": {"r²SCAN+rVV10": -3.1, "HSE06+D3(BJ)": -4.1, "rev-vdW-DF2": -2.1, "RPBE+D3(0)": -1.0}, "spread_in_decades": 3.1}}, "landing_from_above": {"height_A": 1.91, "nearest_neighbours_A": {"N": [1.85], "B": [1.98]}, "moment_in_the_guest's_paw_sphere_muB": 0.0, "guest_bader_charge_e": -0.24, "largest_move_of_a_sheet_atom_A": 0.72, "cell_moment_muB": 0, "gap_between_the_cells_levels_at_Γ_eV": {"r²SCAN+rVV10": 3.41, "HSE06+D3(BJ)": 4.42}}, "top_of_the_path": {"height_A": -0.31, "nearest_neighbours_A": {"N": [1.77], "B": [1.82]}, "moment_in_the_guest's_paw_sphere_muB": 0.0, "guest_bader_charge_e": -0.34, "largest_move_of_a_sheet_atom_A": 3.33, "sheet_bonds_opened": ["B–N from 1.43 to 2.40 Å"], "cell_moment_muB": 0, "gap_between_the_cells_levels_at_Γ_eV": {"r²SCAN+rVV10": 2.71, "HSE06+D3(BJ)": 3.6}, "energy_of_deforming_the_sheet_alone_eV": 6.1}, "held_in_the_widest_channel": {"about": "In r²SCAN+rVV10 on the quicker settings, with the atom held at the height at which that is narrowest, and all else roughly relaxed on a spring. It needn't be a minimum or a saddle.", "over_the_free_atom_eV": 1.15}, "lower_minimum_with_an_atom_of_the_sheet_out_of_its_place": {"under_the_deepest_that_counts_on_the_quicker_settings_eV": 2.33, "height_A": 1.6, "from_the_axis_A": 1.57, "nearest_neighbours_A": {"H": [1.34], "B": [1.85]}, "sheet_bonds_opened": ["B–H from 1.20 to 2.40 Å"]}, "path": {"about": "From above to below, in r²SCAN+rVV10 on the quicker settings. Energies count from the landing from above, and the images' include the smearing's entropy. Images are only roughly relaxed, on springs, and can lie a few per cent over a saddle. Of two humps in a hop that mirror each other only one was climbed.", "steps": [{"minimum_eV": 0.0, "height_A": 1.91, "nearest_neighbours_A": {"N": [1.85], "B": [1.98]}}, {"hop": "climbed", "top_eV": 2.03, "images_height_A": [1.91, 1.86, 1.8, 1.71, 1.59, 1.29, 0.79, 0.16, -0.31, -0.85, -1.25, -1.46, -1.55, -1.63], "images_eV": [0.0, 0.04, 0.13, 0.33, 0.73, 1.36, 1.68, 1.95, 2.03, 1.35, 0.9, 0.65, 0.5, 0.43], "images_cell_moment_muB": [0.0, 0.0, 0.0, 0.0, 0.0, 0.0, 0.0, 0.0, 0.0, 0.0, 0.0, 0.0, 0.0, 0.0]}, {"minimum_eV": 0.43, "height_A": -1.63, "nearest_neighbours_A": {"N": [1.71], "B": [1.76]}}, {"hop": "climbed", "top_eV": 0.79, "images_height_A": [-1.63, -1.72, -1.83, -1.93, -1.95, -1.92, -1.91], "images_eV": [0.43, 0.5, 0.79, 0.46, 0.09, 0.02, 0.0], "images_cell_moment_muB": [0.0, 0.0, 0.0, 0.0, 0.0, 0.0, 0.0]}, {"minimum_eV": 0.0, "height_A": -1.91, "nearest_neighbours_A": {"N": [1.85], "B": [1.98]}}], "crosses_this_far_from_the_axis_A": 2.2}, "structures": {"about": "Cartesian positions in Å, from r²SCAN+rVV10, of the guest and then of 24 of the sheet's atoms about its way.", "cell": [[14.99, 0.0, 0.0], [-7.495, 12.982, 0.0], [0.0, 0.0, 14.0]], "empty": ["B -1.25 3.61 0.00", "N 0.00 2.95 0.00", "N 2.55 -1.47 0.00", "B 2.53 1.46 0.01", "B 1.25 3.61 0.00", "N 2.51 2.88 0.00", "N -5.00 -1.44 0.00", "B -5.00 1.45 0.00", "N -3.75 0.73 0.00", "B -2.50 -2.89 0.00", "N -1.24 -3.61 0.00", "B -3.75 -0.72 0.00", "N -2.55 -1.47 -0.01", "B -2.53 1.46 0.00", "B -3.75 3.61 0.00", "N -2.51 2.88 0.00", "B 0.00 -2.92 0.00", "N 1.24 -3.61 0.00", "H 0.00 -1.72 0.00", "H -1.68 -0.97 -0.01", "H -1.49 0.86 0.00", "H 0.00 1.94 0.00", "H 1.49 0.86 0.01", "H 1.68 -0.97 0.01"], "landing_from_above": ["S -3.49 0.84 2.29", "B -1.25 3.62 0.25", "N 0.00 2.96 0.27", "N 2.55 -1.47 -0.25", "B 2.52 1.46 -0.03", "B 1.25 3.61 0.10", "N 2.50 2.88 0.03", "N -5.01 -1.45 0.07", "B -5.04 1.47 0.26", "N -3.78 0.70 0.47", "B -2.50 -2.89 -0.07", "N -1.24 -3.61 -0.15", "B -3.76 -0.77 0.20", "N -2.55 -1.47 0.04", "B -2.48 1.49 0.71", "B -3.73 3.61 0.22", "N -2.50 2.91 0.38", "B 0.00 -2.92 -0.22", "N 1.25 -3.61 -0.22", "H -0.01 -1.72 -0.27", "H -1.69 -0.95 0.13", "H -1.48 0.85 0.57", "H 0.00 1.96 0.36", "H 1.49 0.86 -0.03", "H 1.68 -0.97 -0.28"], "top_of_the_path": ["S -2.00 0.62 -0.63", "B -1.23 3.76 -0.87", "N 0.03 3.07 -0.96", "N 2.56 -1.47 0.20", "B 2.56 1.45 -0.36", "B 1.28 3.64 -0.53", "N 2.53 2.88 -0.40", "N -5.01 -1.51 0.49", "B -4.85 1.38 -0.15", "N -3.66 0.51 -0.03", "B -2.51 -2.97 0.78", "N -1.23 -3.68 0.70", "B -3.75 -0.84 0.50", "N -2.60 -1.56 0.94", "B -2.69 1.89 -1.74", "B -3.73 3.71 -0.65", "N -2.52 3.22 -1.28", "B 0.01 -2.97 0.67", "N 1.26 -3.63 0.45", "H 0.01 -1.78 0.83", "H -1.72 -1.06 1.01", "H -3.46 1.56 -2.60", "H 0.04 2.09 -1.20", "H 1.53 0.85 -0.49", "H 1.69 -0.97 0.19"]}, "run_times": ["r²SCAN+rVV10 relaxations of the perfect sheet's unit in VASP, at eight lattice constants (2 atoms): 412 s on 8 vCPUs (AMD EPYC).", "r²SCAN+rVV10 relaxation in VASP, with any trials of other spin states, 9 runs (72 to 73 atoms): 176 to 19,835 s each on 16 vCPUs (AMD EPYC, Intel Xeon).", "a search for resting places and paths, by the learned potential PET-MAD-S 1.6 (73 atoms): 776 s on 8 vCPUs (AMD EPYC).", "r²SCAN+rVV10 relaxation of one image across its path, in VASP, 22 runs (73 atoms): 381 to 1,585 s each on 16 vCPUs (AMD EPYC, Intel Xeon).", "r²SCAN+rVV10 search for a saddle in VASP, with the guest's vibrations and any trials of other spin states there, 2 runs (73 atoms): 1,392 to 1,850 s each on 16 vCPUs (AMD EPYC).", "r²SCAN+rVV10 search for a saddle in VASP, which didn't settle (73 atoms): 2,545 s on 16 vCPUs (AMD EPYC).", "single points in VASP, with any trials of other spin states, by r²SCAN+rVV10, rev-vdW-DF2, RPBE+D3(0), 3 runs (72 to 73 atoms): 350 to 776 s each on 16 vCPUs (AMD EPYC, Intel Xeon).", "single points in VASP, with any trials of other spin states, by r²SCAN+rVV10, HSE06+D3(BJ), 3 runs (72 to 73 atoms): 269 to 497 s each on 32 vCPUs (AMD EPYC, Intel Xeon).", "single points in VASP, with any trials of other spin states, by r²SCAN+rVV10 (72 atoms): 253 s on 16 vCPUs (AMD EPYC).", "the guest's vibrations by finite differences, in r²SCAN+rVV10, in VASP (73 atoms): 522 s on 16 vCPUs (AMD EPYC).", "single points in VASP, with any trials of other spin states, by r²SCAN+rVV10, rev-vdW-DF2, RPBE+D3(0) (1 atoms): 563 s on 8 vCPUs (AMD EPYC).", "single points in VASP, with any trials of other spin states, by r²SCAN+rVV10, HSE06+D3(BJ) (1 atoms): 256 s on 8 vCPUs (AMD EPYC).", "single points in VASP, with any trials of other spin states, by r²SCAN+rVV10 (1 atoms): 139 s on 8 vCPUs (AMD EPYC)."]}